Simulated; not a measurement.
{"formula": "Ca2AgSn3", "space_group": "Cm", "property": "optical response and colour of a metal", "method": {"name": "r²SCAN", "program": "dft", "known_error": "In our tests on 21 metals, its reflectance near 633 nm missed the measured one by 4 percentage points in the median, but by 19 to 28 in copper, TiN and AuAl₂, and in an earlier test by 38 in VN."}, "notes": ["The spectrum is that of independent particles, without local fields or spin–orbit coupling. The free electrons' damping isn't calculated, but taken as 0.1 eV. The transitions between bands are smeared by 0.1 eV, and their lifetimes, which would smooth peaks and dips, are left out.", "A reflectance is a flat surface's at normal incidence, and the colour is that of its mirror reflection in daylight. They and ε are means over polarisations. The film is free-standing and has that mean ε, and the sunlight is AM1.5G. The sphere is far smaller than the wavelength, and a value for a range is a mean over photon energy.", "The lowest plasmon is taken as the first energy at which ε₁ rises through zero with an ε₂ under 2, or under 5 if that zero is sharp. The strongest peak of energy loss can lie far higher. Over 8 eV ε₁ often grazes zero, so the plasmon can be many eV wide, and another zero could have counted. Its energy hasn't been tested against measurement."], "values": {"unscreened_plasma_energy_of_free_electrons_eV": 3.65, "least_unscreened_plasma_energy_over_polarisations_eV": 2.57, "polarisation_of_plasmon_and_onset": "in the direction in which the crystal conducts best", "lowest_plasmon_eV": 12.2, "interband_onset_eV": null, "reflectance_percent": {"450 nm": 59, "550 nm": 57, "633 nm": 57, "650 nm": 57}, "permittivity_at_633_nm": {"ε1": 0.15, "ε2": 23}, "interband_ε2": {"0.5 eV": 48, "0.75 eV": 41, "1 eV": 33, "1.25 eV": 29, "1.5 eV": 22, "2 eV": 22, "3 eV": 14, "5 eV": 4.6}, "colour_CIELAB": {"L*": 80, "a*": 0, "b*": -1, "C*": 1}, "sunlight_absorbed_by_an_opaque_piece_percent": 41, "daylight_through_a_10_nm_film_percent": 20, "width_of_hyperbolic_range_eV": 0.0, "absorption_of_a_small_sphere_in_water_um2_per_um3": {"400 to 700 nm": 14, "700 to 1350 nm": 5.2}, "mean_interband_ε2_from_800_to_2500_nm": 34}, "structure": {"cell": {"a": 11.283, "b": 5.001, "c": 7.494, "beta": 131.31}, "sites": [["Ca", "2a", 0, 0, 0], ["Ca", "2a", 0.0881, 0, 0.5928], ["Ag", "2a", 0.3723, 0, 0.1903], ["Sn", "2a", 0.3791, 0, 0.5849], ["Sn", "2a", 0.6888, 0, 0.402], ["Sn", "2a", 0.7164, 0, 0.0191]], "relaxed_in": "r²SCAN", "starting_structure": "a calculated one from the Alexandria database"}, "ground_state": {"method": "r²SCAN", "program": "dft", "energy_above_hull_meV_per_atom": 80, "magnetic_order": "none"}, "notes_on_the_results": {"notes": ["The free electrons' plasma energy is 3.65 eV (4.1 along b, 4.0 perpendicular to the bc plane and 2.6 along c). The plasmon is given for light polarised in the direction in which the crystal conducts best. With the transitions between bands, the lowest plasmon lies at 12.20 eV, where that polarisation's ε₁ rises through zero and ε₂, with the free electrons' part, is 0.36.", "For light polarised in the direction in which the crystal conducts best, the ε₂ of the transitions between bands is already over 1 at 0.3 eV, the lowest energy that is looked at, so no onset is given. A clear window, in which it stays under 1 just above the plasmon, is looked for only where the plasmon lies under 5 eV.", "At 633 nm, by axis, ε is −4.9 + 19i along b, −2.5 + 26i at 57° from a and 7.8 + 24i at 16° from c. Depending on the polarisation, the reflectance runs from 53 to 59%, a contrast of 6 points.", "The absorption of a small sphere of it in water has no strong, clear peak between 0.5 and 5 eV, but rises to 114 μm² per μm³ by 5 eV. The sphere's plasmon needs ε₁ near −3.5 and a small ε₂.", "From 0.33 eV to 2.25 eV, ε₁ is negative for one polarisation and positive for another. But to count as hyperbolic it has to be larger in size than ε₂ in both, and no such range is 0.05 eV wide. Within that stretch it comes nearest at 0.52 eV, where ε is −38 + 78i along b and 19 + 42i at 9° from c."]}, "run_times": {"this_property": ["r²SCAN single point with independent-particle optics (6 atoms, 360 k-points, 96 bands, k·p interpolation between the k-points): 3.3 min on 4 vCPUs (Intel Xeon)."]}}